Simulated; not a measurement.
{"formula": "KAuAsS3", "space_group": "C2/m", "property": "relaxed structure and formation energy", "method": {"name": "r²SCAN+rVV10", "program": "dft"}, "notes": ["A learned potential took the relaxation's first steps, and DFT finished it. No distortion of lower symmetry was looked for, except any that an order of spins or orbitals brings, so the crystal may be unstable against one.", "The values with spin–orbit coupling rest on a further run, with no atom moved. All the others leave it out.", "The hull is built from a list of measured and predicted phases of these elements, in the same method. Most of those were relaxed by a learned potential and then loosely by DFT, which in a few left the potential's cell as it was.", "In our tests the cohesive energies of 22 transition metals missed by 0.4 eV per atom on average, and a compound carries its elements' errors in proportion.", "A label such as S1 counts that element's sites, in the structure's order.", "The formation energy is relative to bcc K, fcc Au, grey As and orthorhombic S₈.", "Our list of phases has no other structure of this formula, so none was compared.", "The gap in r²SCAN+rVV10 is typically 20 to 30% too narrow, by our tests."], "structure": {"cell": {"a": 12.03, "b": 6.995, "c": 8.074, "beta": 116.7}, "sites": [["K", "4i", 0.2028, 0, 0.7337], ["Au", "4g", 0, 0.2291, 0], ["As", "4i", 0.4721, 0, 0.3333], ["S", "4i", 0.2774, 0, 0.1757], ["S", "8j", 0.0699, 0.2412, 0.3158]], "relaxed_in": "r²SCAN+rVV10", "before_relaxation": {"source": "a calculated one from the Alexandria database", "space_group": "C2/m", "cell": {"a": 12.527, "b": 7.159, "c": 8.223, "beta": 115.56}, "sites": [["K", "4i", 0.2058, 0, 0.7392], ["Au", "4g", 0, 0.2329, 0], ["As", "4i", 0.4712, 0, 0.3327], ["S", "4i", 0.2843, 0, 0.1846], ["S", "8j", 0.0648, 0.2435, 0.3098]]}}, "values": {"formation_energy_eV_per_atom": -0.522, "energy_above_hull_meV_per_atom": 31, "cohesive_energy_eV_per_atom": 3.36, "band_gap_eV": 1.23, "gap_is_direct": false, "least_direct_gap_eV": 1.46, "density_g_per_cm3": 4.46, "volume_Å3_per_atom": 25.29, "magnetic_order": "none", "formation_energy_with_spin_orbit_eV_per_atom": -0.515, "band_gap_with_spin_orbit_eV": 1.16, "least_direct_gap_with_spin_orbit_eV": 1.41, "dimensions_of_bonding": 3, "is_polar": false, "nearest_neighbours_Å": {"As–S": 2.1, "Au–S": 2.3, "K–S": 3.27}, "neighbours": {"K": "9 S at 3.27 to 3.56 Å", "Au": "2 S at 2.30 Å (176° apart) [2 more S at 3.39 Å]", "As": "3 S (1 at 2.10 and 2 at 2.20 Å) and 1 As at 2.46 Å", "S1": "1 As at 2.10 Å and 3 K (1 at 3.27 and 2 at 3.56 Å)", "S2": "1 As at 2.20 Å, 1 Au at 2.30 Å (As–S–Au 99°) and 3 K (1 at 3.45, 1 at 3.46 and 1 at 3.55 Å)"}, "shortest_distances_of_other_pairs_Å": {"Au–Au": 3.2, "K–Au": 3.75}, "lowest_mixture_of_other_formulas": [{"formula": "KAsS2", "space_group": "Cc", "share_of_atoms": 0.667, "formation_energy_eV_per_atom": -0.784, "structure_is_by_analogy": true}, {"formula": "AuS", "space_group": "C2/m", "share_of_atoms": 0.333, "formation_energy_eV_per_atom": -0.089, "structure_is_from": "our own calculations"}], "energy_above_that_mixture_meV_per_atom": 31}, "notes_on_the_results": {"notes": ["No moments survive from a start with parallel spins.", "The band gap is indirect, from the zone-boundary point k = (1, 0, −0.5) to a point near k = (0.32, 0, −0.49). The least direct gap lies at a point near k = (0.32, 0, −0.42). Here k is in the reciprocal axes of the conventional cell."], "on_the_method": {"known_error": "On compounds with a large volume per atom in our tests, it missed measured formation enthalpies by 0.06 eV per atom and volumes by 1.7% on average. Its competing phases and elements may have used any of our builds. Put on one zero, their energies agreed within 0.13 meV per atom in nine of ten, but about one magnetic run in fifty ended in another state."}}, "run_times": {"relaxation_and_ground_state": ["The learned potential PET-MAD, first guess at the structure, which DFT may not use (12 atoms): 16 s on 4 vCPUs (AMD EPYC).", "r²SCAN+rVV10 single point, 2 runs (12 atoms): 11 s (24 k-points) and 24 s (30 k-points, spin-polarised) on 4 vCPUs (Intel Xeon).", "r²SCAN+rVV10 single point (12 atoms, 135 k-points): 8 s on 16 vCPUs (Intel Xeon).", "r²SCAN+rVV10 relaxation (12 atoms, 30 k-points, 9 steps): 10 s on 16 vCPUs (Intel Xeon).", "r²SCAN+rVV10 single point with band energies, 2 runs (12 atoms, 30 k-points): 7 s (bands at 34 k-points) and 9 s (bands at 70 k-points) on 16 vCPUs (Intel Xeon).", "r²SCAN+rVV10 single point with band energies (12 atoms, 30 k-points, bands at 10 k-points): 13 s on 4 vCPUs (Intel Xeon).", "r²SCAN+rVV10+SOC single point with band energies (12 atoms, 24 k-points, bands at 13 k-points): 11 s on 16 vCPUs (Intel Xeon).", "Together these used 16 vCPU-minutes."]}}